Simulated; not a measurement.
{"formula": "ZrNb3Fe8", "space_group": "R3m", "property": "plasma frequency and Fermi velocity", "method": {"name": "r²SCAN", "program": "The DFT code and BoltzTraP2 26.3.1", "known_error": "In our tests on 28 metals, its plasma frequencies missed the measured ones by 13% in the median and were mostly too high, most of all in the magnets Fe and FeSn, at 1.7 and 2.6 times the measured."}, "notes": ["BoltzTraP2 interpolated the bands from 968 irreducible k-points. The sums over the Fermi surface are at 300 K, without spin–orbit coupling. The plasma frequency is Drude's, unscreened. All electrons are taken to have one mean free path λ, which isn't calculated. Correlations that make electrons heavier are left out.", "These are the figures of the magnetic order that is given, and can change much with that order.", "The remaining notes are on the crystal's structure and ground state.", "r²SCAN puts the magnetic metals Cr, Fe and Co too low in energy beside many of their compounds, so one that has been made can seem unstable, most of all where that element is among its competing phases.", "A non-collinear magnetic order, of which none was calculated, may be lower.", "r²SCAN can give a metal moments that are too large, or that the real one lacks, and can choose the wrong order."], "structure": {"cell": {"a": 4.912, "c": 24.093}, "sites": [["Zr", "3a", 0, 0, 0], ["Nb", "3a", 0, 0, 0.1275], ["Nb", "3a", 0, 0, 0.4989], ["Nb", "3a", 0, 0, 0.6206], ["Fe", "3a", 0, 0, 0.3117], ["Fe", "3a", 0, 0, 0.8122], ["Fe", "9b", 0.1667, 0.8333, 0.3959], ["Fe", "9b", 0.1667, 0.8333, 0.895]], "relaxed_in": "r²SCAN", "starting_structure": "a calculated one from the Alexandria database"}, "values": {"plasma_frequency_eV": 3.13, "rms_fermi_velocity_1e5_m_per_s": 2.41, "resistivity_times_mean_free_path_1e-16_ohm_m2": 14.1, "lowest_plasma_frequency_eV": 2.85, "highest_plasma_frequency_eV": 3.26, "resistivity_times_mean_free_path_along_best_axis_1e-16_ohm_m2": 12.8, "resistivity_times_mean_free_path_along_worst_axis_1e-16_ohm_m2": 17.8, "spin_polarisation_of_current_percent": -9}, "ground_state": {"method": "r²SCAN", "program": "dft", "energy_above_hull_meV_per_atom": 19, "magnetic_order": "ferrimagnetic"}, "notes_on_the_results": {"notes": ["The plasma frequency is 3.26 eV in the ab plane and 2.85 along c, with a root mean square of 3.13.", "The resistivity times λ is 12.8 × 10⁻¹⁶ Ω m² in the ab plane and 17.8 along c, with a harmonic mean of 14.1.", "The mean plasma frequency is 2.11 eV for the majority spin and 2.31 eV for the minority spin, which add in squares. In these sums the two spins have 0.62 and 0.28 states per eV and atom, with root-mean-square velocities of 1.97 and 3.16 × 10⁵ m/s. With one relaxation time, the current's spin polarisation is 9%, in favour of the minority spin."]}, "run_times": {"this_property": ["r²SCAN single point with band energies, 10 runs (12 atoms, 512 k-points, spin-polarised): from 28 s (bands at 58 k-points) to 80 s (bands at 320 k-points) on 16 vCPUs (AMD EPYC), summing to 9.8 min.", "BoltzTraP2, band interpolation and Boltzmann transport, 4 runs (12 atoms, 17 bands): from 5 s (58 irreducible k-points) to 14 s (968 irreducible k-points) on 4 vCPUs (AMD EPYC), summing to 32 s.", "Together these used 2.6 vCPU-hours."]}}